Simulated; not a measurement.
{"formula": "C10H12N4O2SZn", "space_group": "P-1", "property": "electric field gradients and quadrupole couplings", "method": {"name": "r²SCAN+rVV10", "program": "dft", "known_error": "In our tests on 74 crystals, 83 quadrupole couplings of various elements lay typically 10% from the measured ones, and within 25% four times in five, though small ones can be far off."}, "notes": ["The gradients are for atoms at rest. Vzz is the tensor's principal value of largest size. A coupling is the size of eQVzz/h, for the isotope's tabulated quadrupole moment Q (Stone, IAEA, INDC(NDS)-0833, 2021). A site's number counts its element's sites in the structure's order.", "Our tests had no ²H, and no ¹⁴N in a molecule. Where water or a CH₃, NH₃ or NH₄ group turns, a measured coupling is an average, and can be far smaller.", "The remaining notes are on the crystal's structure and ground state.", "In a crystal of molecules, the gap in r²SCAN+rVV10 was typically 35 to 45% narrower than by G₀W₀ in our tests."], "caution": "Some of these results are doubtful; see the notes after them.", "values": {"sites": {"Zn": {"Vzz_1e21_V_per_m2": -5.01, "asymmetry": 0.32, "isotope": "67Zn", "quadrupole_coupling_size_MHz": 14.8, "highest_NQR_line_MHz": 4.35}, "C1": {"Vzz_1e21_V_per_m2": 0.87, "asymmetry": 0.37}, "C2": {"Vzz_1e21_V_per_m2": 1.67, "asymmetry": 0.54}, "C3": {"Vzz_1e21_V_per_m2": 4.06, "asymmetry": 0.48}, "C4": {"Vzz_1e21_V_per_m2": -0.76, "asymmetry": 0.96}, "C5": {"Vzz_1e21_V_per_m2": 2.45, "asymmetry": 0.79}, "C6": {"Vzz_1e21_V_per_m2": 2.77, "asymmetry": 0.22}, "C7": {"Vzz_1e21_V_per_m2": 2.92, "asymmetry": 0.01}, "C8": {"Vzz_1e21_V_per_m2": 3.75, "asymmetry": 0.13}, "C9": {"Vzz_1e21_V_per_m2": 2.56, "asymmetry": 0.16}, "C10": {"Vzz_1e21_V_per_m2": 3.33, "asymmetry": 0.74}, "O1": {"Vzz_1e21_V_per_m2": -12.4, "asymmetry": 0.66, "isotope": "17O", "quadrupole_coupling_size_MHz": 7.69, "highest_NQR_line_MHz": 2.15}, "O2": {"Vzz_1e21_V_per_m2": -10.7, "asymmetry": 0.95, "isotope": "17O", "quadrupole_coupling_size_MHz": 6.63, "highest_NQR_line_MHz": 1.77}, "N1": {"Vzz_1e21_V_per_m2": -8.14, "asymmetry": 0.17, "Vzz_axis": "at 48° to its shortest bond (to C)", "isotope": "14N", "quadrupole_coupling_size_MHz": 4.02, "highest_NQR_line_MHz": 3.19}, "N2": {"Vzz_1e21_V_per_m2": -7.09, "asymmetry": 0.04, "Vzz_axis": "at 59° to its shortest bond (to C)", "isotope": "14N", "quadrupole_coupling_size_MHz": 3.51, "highest_NQR_line_MHz": 2.66}, "N3": {"Vzz_1e21_V_per_m2": 7.81, "asymmetry": 0.43, "Vzz_axis": "at 23° to its shortest bond (to N)", "isotope": "14N", "quadrupole_coupling_size_MHz": 3.86, "highest_NQR_line_MHz": 3.31}, "N4": {"Vzz_1e21_V_per_m2": -6.61, "asymmetry": 0.39, "Vzz_axis": "at 83° to the line to its nearest atom, an H", "isotope": "14N", "quadrupole_coupling_size_MHz": 3.27, "highest_NQR_line_MHz": 2.77}, "H1": {"Vzz_1e21_V_per_m2": 2.74, "asymmetry": 0.02, "isotope": "2H", "quadrupole_coupling_size_MHz": 0.189, "highest_NQR_line_MHz": 0.143}, "H2": {"Vzz_1e21_V_per_m2": 2.73, "asymmetry": 0.03, "isotope": "2H", "quadrupole_coupling_size_MHz": 0.189, "highest_NQR_line_MHz": 0.143}, "H3": {"Vzz_1e21_V_per_m2": 2.79, "asymmetry": 0.01, "isotope": "2H", "quadrupole_coupling_size_MHz": 0.193, "highest_NQR_line_MHz": 0.145}, "H4": {"Vzz_1e21_V_per_m2": 2.84, "asymmetry": 0.04, "isotope": "2H", "quadrupole_coupling_size_MHz": 0.196, "highest_NQR_line_MHz": 0.149}, "H5": {"Vzz_1e21_V_per_m2": 2.82, "asymmetry": 0.03, "isotope": "2H", "quadrupole_coupling_size_MHz": 0.195, "highest_NQR_line_MHz": 0.148}, "H6": {"Vzz_1e21_V_per_m2": 2.7, "asymmetry": 0.02, "isotope": "2H", "quadrupole_coupling_size_MHz": 0.187, "highest_NQR_line_MHz": 0.141}, "H7": {"Vzz_1e21_V_per_m2": 2.88, "asymmetry": 0.08, "isotope": "2H", "quadrupole_coupling_size_MHz": 0.199, "highest_NQR_line_MHz": 0.153}, "H8": {"Vzz_1e21_V_per_m2": 2.9, "asymmetry": 0.05, "isotope": "2H", "quadrupole_coupling_size_MHz": 0.2, "highest_NQR_line_MHz": 0.153}, "H9": {"Vzz_1e21_V_per_m2": 3.21, "asymmetry": 0.18, "isotope": "2H", "quadrupole_coupling_size_MHz": 0.222, "highest_NQR_line_MHz": 0.176}, "H10": {"Vzz_1e21_V_per_m2": 3.0, "asymmetry": 0.19, "isotope": "2H", "quadrupole_coupling_size_MHz": 0.208, "highest_NQR_line_MHz": 0.166}, "H11": {"Vzz_1e21_V_per_m2": 2.91, "asymmetry": 0.08, "isotope": "2H", "quadrupole_coupling_size_MHz": 0.201, "highest_NQR_line_MHz": 0.155}, "H12": {"Vzz_1e21_V_per_m2": 2.74, "asymmetry": 0.09, "isotope": "2H", "quadrupole_coupling_size_MHz": 0.189, "highest_NQR_line_MHz": 0.146}, "S": {"Vzz_1e21_V_per_m2": 19.2, "asymmetry": 0.03, "isotope": "33S", "quadrupole_coupling_size_MHz": 32.1, "highest_NQR_line_MHz": 16.1}}}, "structure": {"cell": {"a": 7.104, "b": 8.294, "c": 10.425, "alpha": 77.42, "beta": 90.4, "gamma": 73.48}, "sites": [["Zn", "2i", -0.0078, 0.0653, 0.1521], ["C", "2i", 0.0288, 0.7209, 0.4979], ["C", "2i", 0.0663, 0.7916, 0.612], ["C", "2i", 0.0857, 0.249, 0.8947], ["C", "2i", 0.1507, 0.4037, 0.833], ["C", "2i", 0.2629, 0.7368, 0.6807], ["C", "2i", 0.3825, 0.9611, 0.3144], ["C", "2i", 0.3841, 0.3783, 0.1696], ["C", "2i", 0.3928, 0.4169, 0.2922], ["C", "2i", 0.4303, 0.6427, 0.6311], ["C", "2i", 0.4452, 0.7226, 0.8705], ["O", "2i", 0.0168, 0.7444, 0.0076], ["O", "2i", 0.1395, 0.12, 0.8427], ["N", "2i", 0.0697, 0.106, 0.3361], ["N", "2i", 0.2745, 0.7769, 0.7984], ["N", "2i", 0.2564, 0.0498, 0.3877], ["N", "2i", 0.4279, 0.0958, 0.64], ["H", "2i", 0.0499, 0.8002, 0.4036], ["H", "2i", 0.0974, 0.5097, 0.8819], ["H", "2i", 0.1224, 0.285, 0.505], ["H", "2i", 0.0989, 0.4457, 0.7288], ["H", "2i", 0.1284, 0.591, 0.5071], ["H", "2i", 0.3117, 0.3649, 0.8365], ["H", "2i", 0.2493, 0.4242, 0.1066], ["H", "2i", 0.2622, 0.4939, 0.3275], ["H", "2i", 0.326, 0.1266, 0.7057], ["H", "2i", 0.3834, 0.0646, 0.5575], ["H", "2i", 0.4215, 0.6186, 0.5336], ["H", "2i", 0.4439, 0.7613, 0.9635], ["S", "2i", 0.3262, 0.9112, 0.1689]], "relaxed_in": "r²SCAN+rVV10", "starting_structure": "a measured one from the Crystallography Open Database"}, "ground_state": {"method": "r²SCAN+rVV10", "program": "dft", "energy_above_hull_meV_per_atom": 199, "magnetic_order": "none"}, "notes_on_the_results": {"notes": ["By Löwdin's projections, N1's p orbital along the axis of Vzz holds 1.55 electrons, and the two across it 1.15 each on average; N2's p orbital along the axis of Vzz holds 1.59 electrons, and the two across it 1.20 each on average; N3's p orbital along the axis of Vzz holds 1.01 electrons, and the two across it 1.43 each on average. These counts move charge from anions to cations, so they compare only between sites with like neighbours, and to about 0.03 electron. In our tests such counts followed large changes of a gradient, but not always those of about 10%.", "Where the asymmetry is near 1, Vzz's sign and axis say little.", "The remaining notes are on the crystal's structure and ground state.", "Its volume ends 6% smaller than in the measured structure from which it began. The calculation leaves out thermal and zero-point expansion."]}, "run_times": {"this_property": ["r²SCAN+rVV10 single point with electric field gradients (60 atoms, 72 k-points): 46 s on 16 vCPUs (Intel Xeon).", "r²SCAN+rVV10 single point (60 atoms, 72 k-points): 84 s on 16 vCPUs (Intel Xeon).", "Together these used 35 vCPU-minutes."]}}